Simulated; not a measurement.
{"formula": "LaAg2Al", "space_group": "P6_3/mmc", "property": "plasma frequency and Fermi velocity", "method": {"name": "r²SCAN", "program": "The DFT code and BoltzTraP2 26.3.1", "known_error": "In our tests on 28 metals, its plasma frequencies missed the measured ones by 13% in the median and were mostly too high, most of all in the magnets Fe and FeSn, at 1.7 and 2.6 times the measured."}, "notes": ["BoltzTraP2 interpolated the bands from 96 irreducible k-points. The sums over the Fermi surface are at 300 K, without spin–orbit coupling. The plasma frequency is Drude's, unscreened. All electrons are taken to have one mean free path λ, which isn't calculated. Correlations that make electrons heavier are left out."], "values": {"plasma_frequency_eV": 4.13, "rms_fermi_velocity_1e5_m_per_s": 3.74, "resistivity_times_mean_free_path_1e-16_ohm_m2": 14.0, "lowest_plasma_frequency_eV": 2.33, "highest_plasma_frequency_eV": 4.79, "resistivity_times_mean_free_path_along_best_axis_1e-16_ohm_m2": 11.1, "resistivity_times_mean_free_path_along_worst_axis_1e-16_ohm_m2": 29.5}, "structure": {"cell": {"a": 4.59, "c": 10.093}, "sites": [["La", "2c", "1/3", "2/3", 0.25], ["Ag", "4f", "1/3", "2/3", 0.5666], ["Al", "2a", 0, 0, 0]], "relaxed_in": "r²SCAN", "starting_structure": "a guess, made by putting other elements into a known structure and scaling its cell"}, "ground_state": {"method": "r²SCAN", "program": "dft", "energy_above_hull_meV_per_atom": 73, "magnetic_order": "none"}, "notes_on_the_results": {"notes": ["The plasma frequency is 4.79 eV in the ab plane and 2.33 along c, with a root mean square of 4.13. On their own k-mesh, these sums have 1.08 states per eV and atom at the Fermi level.", "The resistivity times λ is 11.1 × 10⁻¹⁶ Ω m² in the ab plane and 29.5 along c, with a harmonic mean of 14.0.", "The remaining notes are on the crystal's structure and ground state.", "Another structure of this formula, one from Alexandria in space group Pnma, lies 30 meV per atom below the crystal."]}, "run_times": {"this_property": ["r²SCAN single point with band energies, 2 runs (8 atoms, 324 k-points): 19 s (bands at 42 k-points) and 26 s (bands at 96 k-points) on 4 vCPUs (Intel Xeon).", "r²SCAN single point with band energies (8 atoms, 324 k-points, bands at 320 k-points): 28 s on 16 vCPUs (Intel Xeon).", "BoltzTraP2, band interpolation and Boltzmann transport, 2 runs (8 atoms, 6 bands): 6 s (42 irreducible k-points) and 8 s (96 irreducible k-points) on 4 vCPUs (Intel Xeon).", "Together these used 11 vCPU-minutes."]}}